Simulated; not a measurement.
{"formula": "RbBa2BiO5", "space_group": "Immm", "property": "band gap", "method": {"name": "HSE06, without phonons or spin–orbit coupling, but for the values that name the coupling", "program": "dft", "known_error": "In our tests on 150 semiconductors to which it gave 1 to 4 eV, HSE06 missed the measured gap by 0.3 eV on average, and was up to about 1 eV too narrow in ionic ones."}, "notes": ["The change that spin–orbit coupling makes to the gap is from HSE06 made self-consistent with it.", "Coordinates of k are in the reciprocal axes of the conventional cell."], "values": {"band_gap_eV": 2.9, "gap_type": "indirect", "valence_top_at": "zone-boundary point k = (0.5, 0, 0.5)", "conduction_bottom_at": "Γ", "least_direct_gap_eV": 2.96, "least_direct_gap_at": "Γ", "band_gap_with_spin_orbit_eV": 2.93, "least_direct_gap_with_spin_orbit_eV": 2.99}, "structure": {"cell": {"a": 4.304, "b": 6.557, "c": 12.162}, "sites": [["Rb", "2a", 0, 0, 0], ["Ba", "4j", 0.5, 0, 0.2757], ["Bi", "2c", 0.5, 0.5, 0], ["O", "2d", 0.5, 0, 0.5], ["O", "8l", 0, 0.2171, 0.3715]], "relaxed_in": "r²SCAN", "starting_structure": "a calculated one from the Alexandria database"}, "ground_state": {"method": "r²SCAN", "program": "dft", "energy_above_hull_meV_per_atom": 0, "band_gap_eV": 1.97, "band_gap_with_spin_orbit_eV": 2.0, "magnetic_order": "none"}, "run_times": {"this_property": ["HSE06 single point with band energies, 2 runs (9 atoms): 6 s (32 k-points, bands at 1 k-point) and 10 s (48 k-points, bands at 3 k-points) on 16 vCPUs (AMD EPYC).", "HSE06+SOC single point with band energies (9 atoms, 32 k-points, bands at 1 k-point): 38 s on 16 vCPUs (AMD EPYC).", "Together these used 14 vCPU-minutes."]}}